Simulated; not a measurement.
{"material": "amorphous SiO₂/largely crystalline HfO₂ with an oxide layer of 75% Y and 25% Mg", "family": "dipole layers between amorphous silica and largely crystalline hafnia", "design": {"dopant": "Mg", "codopant": "Y", "share": 75}, "added_cations_1e14_per_cm2": {"Mg": 1.81, "Y": 5.44}, "method": "Learned potentials made this structure. NEP89 quenched the two films, and PET-MAD relaxed them, and then, with every mass set to 25 u, melted the middle of the stack at 5000 K, held it at 3200 K for 4.5 ps, cooled it to 1400 K in 9 ps and then to 100 K, and relaxed it. r²SCAN at 500 eV (PAW, Γ point, dipole correction) then relaxed it for up to 12 steps, towards 0.12 eV/Å. Atoms tagged 0 stayed where the potentials put them, and those tagged 2 moved as one body. The undoped stacks' and crystalline oxides' values were calculated beforehand in the DFT code, with the same PAW files. A threshold shift is the vacuum step of a blank, which is the same stack with a layer of HfO₂, less this stack's.", "check_against_measurements": "This method missed its check: for six elements, differences between mean shifts were 0.32 V off, where 0.25 was allowed and predicting no change gives 0.44. That supports a large change's direction, and not its size. The other quantities are unchecked. Measured with Y alone, in other stacks: −0.14 V for 0.1 nm of its oxide, and −0.22 V for 0.7 nm (Zheng et al., IEEE Transactions on Electron Devices, 2022).", "limits": "There is no silicon channel, gate metal or fixed charge, and the layer was put at the interface by hand. The potentials have no explicit long-range electrostatics. PET-MAD's energies favour large dipoles more than r²SCAN's do, so it probably exaggerates differences between layers. The slab's free faces can set its gap. The melt's height is fixed by an assumed volume for each oxide, which the added thickness mostly repeats.", "note": "This is one small glass. Its step scatters from glass to glass by 0.6 to 1.2 V, depending on the layer, so only the mean of many is a prediction. A state's shares are as the DFT code divides it among the atoms, and another division would give other shares.", "zero_of_the_shifts": "The blank only adds HfO₂ to HfO₂, which should shift nothing, yet its vacuum step lies 0.26 ± 0.05 V from that of the stack with no layer, for an unknown cause. So the zero of these shifts is unsure by about that much, and those from the blank were mostly more negative than the measured ones.", "threshold_shift_of_all_cells_V": {"mean": -0.417, "standard_error": 0.074, "cells": 127, "mean_from_the_stack_with_no_layer": -0.151}, "r2SCAN": {"vacuum_step_hafnia_less_silica_eV": -1.214, "slab_gap_eV": 3.495, "highest_filled_state_shares": {"Si": 0.0, "O": 0.94, "Hf": 0.06, "Y": 0.0, "Mg": 0.0}, "lowest_empty_state_shares": {"Si": 0.0, "O": 0.43, "Hf": 0.57, "Y": 0.0, "Mg": 0.0}, "threshold_shift_V": 0.054, "largest_force_left_eV_per_angstrom": 0.712, "dopants": {"Mg": {"effective_coordination_number": 4.68, "oxygen_bond_angstrom": 2.047, "share_of_its_oxygens_on_Si": 0.62, "share_of_its_oxygens_on_Hf": 0.62}, "Y": {"effective_coordination_number": 4.85, "oxygen_bond_angstrom": 2.238, "share_of_its_oxygens_on_Si": 0.48, "share_of_its_oxygens_on_Hf": 0.56}}, "Si_O_Si_bridges": 42, "oxygens_on_one_Si": 12, "O_O_bonds": 0}, "structure_from_the_learned_potentials": {"cell_angstrom": [10.5, 10.5, 29.0], "elements": "Si Si O O Si O Si O Si Si O O O O O O Si O O Si O O Si O O O O O Si O O O O Si O O Si Si O O Si O Si Si O O Si Si O O O O O O Si O O O O O O O Si O O Si O Si Si O O Si O O O O O O Hf O Hf O O O Hf O O O O O O O Hf O O Hf O O O Hf O Hf Hf Hf Hf O Hf O Hf Hf O Hf O O O O O Hf O O Hf Hf O O Hf Hf O O O O O O O O O Hf Hf O O O Hf O Hf Hf O Y O O Mg Y O Y Y O O O O Mg O Y Y O O", "tags": "0101000011100001110111100100111111100110000111000101011000111001111011102221111221112111112212221111212212212112212121122121211112111222112111121111111111111111111", "positions_angstrom": [[4.026, 0.804, 5.977], [9.106, 4.213, 10.424], [7.85, 9.579, 5.131], [10.476, 4.404, 9.566], [6.425, 9.243, 5.889], [7.815, 1.216, 8.345], [9.622, 6.257, 5.806], [5.628, 2.714, 8.625], [1.943, 9.361, 10.709], [7.141, 6.807, 14.84], [7.216, 2.368, 13.232], [0.784, 2.546, 5.286], [5.471, 4.987, 5.338], [0.204, 5.222, 5.106], [9.85, 6.064, 7.425], [4.215, 7.059, 8.932], [7.108, 2.343, 9.236], [2.113, 1.647, 9.544], [6.724, 6.075, 7.398], [5.834, 6.528, 8.814], [3.211, 5.705, 11.017], [8.06, 5.98, 13.8], [2.48, 4.899, 12.195], [9.876, 7.841, 5.46], [8.093, 5.905, 5.297], [3.204, 9.728, 11.658], [2.8, 4.302, 5.226], [1.184, 4.244, 7.299], [7.129, 8.719, 10.713], [7.048, 1.723, 10.738], [1.966, 7.76, 10.688], [3.583, 3.61, 9.821], [9.26, 2.957, 11.522], [4.764, 4.007, 8.869], [5.69, 5.108, 9.561], [3.598, 0.368, 7.511], [8.024, 10.09, 8.255], [2.838, 6.701, 9.785], [6.669, 7.511, 9.738], [4.524, 2.376, 5.821], [1.084, 0.961, 5.59], [5.212, 10.276, 5.505], [9.383, 9.387, 5.701], [10.354, 10.406, 12.734], [0.942, 5.198, 12.531], [8.26, 7.124, 16.029], [1.238, 4.073, 5.687], [2.177, 0.593, 8.3], [4.113, 4.438, 7.478], [0.161, 6.776, 14.822], [6.049, 7.687, 5.49], [1.704, 6.22, 8.751], [2.629, 0.649, 5.109], [8.148, 9.568, 9.756], [8.076, 1.908, 11.978], [6.734, 9.429, 7.491], [9.28, 9.691, 7.306], [1.032, 0.646, 7.177], [8.028, 3.665, 9.316], [3.319, 4.884, 13.564], [0.577, 9.931, 11.353], [10.432, 10.447, 5.008], [4.257, 4.004, 5.921], [8.798, 0.481, 12.415], [8.789, 5.574, 11.142], [3.062, 2.371, 10.651], [2.332, 3.182, 11.881], [0.467, 5.274, 8.319], [4.638, 10.467, 11.854], [9.999, 9.048, 13.558], [4.255, 1.451, 11.252], [6.55, 6.152, 5.804], [5.333, 9.858, 23.18], [7.799, 8.439, 21.837], [2.783, 9.982, 23.293], [0.887, 4.589, 17.29], [6.896, 6.943, 19.837], [10.493, 1.34, 21.225], [2.367, 3.047, 17.63], [10.306, 10.009, 23.336], [9.635, 1.435, 22.983], [6.221, 10.212, 19.545], [0.015, 8.292, 21.251], [8.234, 4.629, 16.692], [9.402, 4.772, 22.85], [3.72, 1.505, 17.513], [1.103, 3.048, 19.501], [8.623, 8.722, 18.49], [6.227, 8.111, 17.499], [0.101, 4.814, 21.234], [2.894, 6.639, 23.221], [7.823, 4.587, 21.666], [4.617, 1.197, 19.365], [0.398, 3.098, 23.13], [8.268, 6.464, 23.311], [6.554, 10.043, 21.61], [3.731, 4.514, 17.444], [8.423, 1.135, 18.027], [5.281, 4.962, 21.22], [9.99, 5.454, 16.049], [5.362, 1.383, 21.374], [5.032, 8.271, 19.142], [4.038, 8.321, 22.732], [1.728, 3.094, 21.604], [7.489, 9.934, 17.286], [2.55, 8.348, 21.317], [1.439, 10.045, 21.687], [4.11, 6.567, 19.171], [4.09, 1.135, 22.984], [10.212, 1.484, 19.03], [1.106, 6.586, 19.586], [9.46, 8.114, 22.888], [0.208, 6.524, 23.192], [5.235, 8.404, 21.143], [2.628, 4.886, 21.376], [0.75, 10.113, 19.507], [5.615, 1.825, 23.992], [4.687, 4.661, 19.258], [9.855, 3.912, 14.792], [8.485, 3.044, 23.692], [6.764, 6.413, 21.794], [0.055, 4.826, 19.168], [7.873, 0.954, 22.262], [3.523, 2.975, 19.617], [4.157, 5.022, 22.886], [7.509, 6.563, 17.959], [2.641, 2.98, 15.537], [3.698, 9.778, 18.904], [3.722, 7.665, 15.783], [3.314, 3.099, 23.055], [0.652, 8.629, 17.136], [5.718, 10.395, 16.306], [9.522, 6.301, 18.214], [5.386, 6.851, 23.168], [2.568, 1.23, 21.463], [1.521, 6.549, 21.623], [7.426, 3.08, 17.797], [6.429, 2.682, 16.077], [5.846, 4.378, 23.672], [6.426, 4.895, 18.304], [4.745, 9.148, 15.086], [8.444, 9.824, 15.624], [10.476, 8.234, 18.938], [6.675, 2.892, 22.752], [2.02, 9.714, 9.14], [1.114, 3.051, 13.896], [5.804, 9.646, 11.074], [3.195, 10.393, 15.369], [9.993, 8.539, 15.498], [4.531, 1.675, 15.43], [7.928, 8.296, 12.022], [9.767, 6.772, 12.623], [7.569, 3.911, 14.605], [9.121, 3.357, 19.041], [6.468, 8.19, 14.348], [6.029, 5.697, 15.275], [5.038, 0.02, 13.435], [7.892, 9.504, 13.645], [0.654, 1.036, 13.505], [3.84, 5.58, 15.534], [2.232, 10.147, 17.267], [0.912, 1.462, 17.466], [5.981, 2.558, 19.019]]}, "structure_after_r2SCAN": {"cell_angstrom": [10.5, 10.5, 29.0], "elements": "Si Si O O Si O Si O Si Si O O O O O O Si O O Si O O Si O O O O O Si O O O O Si O O Si Si O O Si O Si Si O O Si Si O O O O O O Si O O O O O O O Si O O Si O Si Si O O Si O O O O O O Hf O Hf O O O Hf O O O O O O O Hf O O Hf O O O Hf O Hf Hf Hf Hf O Hf O Hf Hf O Hf O O O O O Hf O O Hf Hf O O Hf Hf O O O O O O O O O Hf Hf O O O Hf O Hf Hf O Y O O Mg Y O Y Y O O O O Mg O Y Y O O", "tags": "0101000011100001110111100100111111100110000111000101011000111001111011102221111221112111112212221111212212212112212121122121211112111222112111121111111111111111111", "positions_angstrom": [[4.026, 0.804, 5.977], [9.104, 4.226, 10.41], [7.85, 9.579, 5.131], [10.484, 4.42, 9.587], [6.425, 9.243, 5.889], [7.815, 1.216, 8.345], [9.622, 6.257, 5.806], [5.628, 2.714, 8.625], [1.832, 9.338, 10.703], [6.564, 7.104, 14.724], [7.187, 2.434, 13.226], [0.784, 2.546, 5.286], [5.471, 4.987, 5.338], [0.204, 5.222, 5.106], [9.85, 6.064, 7.425], [4.185, 7.016, 8.93], [7.107, 2.363, 9.212], [2.033, 1.688, 9.49], [6.724, 6.075, 7.398], [5.802, 6.519, 8.809], [3.218, 5.687, 11.066], [7.494, 6.246, 13.718], [2.682, 4.774, 12.297], [9.876, 7.841, 5.46], [8.093, 5.905, 5.297], [3.064, 9.808, 11.628], [2.8, 4.302, 5.226], [1.184, 4.244, 7.299], [7.014, 8.768, 10.706], [6.997, 1.82, 10.726], [1.98, 7.748, 10.693], [3.53, 3.647, 9.781], [9.264, 2.982, 11.533], [4.755, 4.002, 8.868], [5.695, 5.097, 9.563], [3.598, 0.368, 7.511], [8.024, 10.09, 8.255], [2.826, 6.663, 9.823], [6.579, 7.547, 9.74], [4.524, 2.376, 5.821], [1.084, 0.961, 5.59], [5.212, 10.276, 5.505], [9.383, 9.387, 5.701], [10.172, 10.419, 12.686], [1.268, 5.308, 12.92], [7.647, 7.39, 15.95], [1.238, 4.073, 5.687], [2.177, 0.593, 8.3], [4.113, 4.438, 7.478], [-0.375, 6.987, 14.843], [6.049, 7.687, 5.49], [1.693, 6.212, 8.773], [2.629, 0.649, 5.109], [8.072, 9.577, 9.761], [8.012, 1.976, 11.968], [6.734, 9.429, 7.491], [9.28, 9.691, 7.306], [1.032, 0.646, 7.177], [8.046, 3.679, 9.296], [3.836, 4.545, 13.416], [0.432, 9.807, 11.367], [10.432, 10.447, 5.008], [4.257, 4.004, 5.921], [8.646, 0.505, 12.282], [8.815, 5.552, 11.207], [2.969, 2.412, 10.593], [2.208, 3.175, 11.831], [0.467, 5.274, 8.319], [4.48, 10.557, 11.825], [9.708, 9.171, 13.597], [4.198, 1.498, 11.104], [6.55, 6.152, 5.804], [4.233, 10.264, 23.089], [6.699, 8.845, 21.746], [1.683, 10.388, 23.202], [0.065, 4.898, 17.238], [5.879, 7.372, 19.7], [9.396, 1.752, 21.13], [1.572, 3.439, 17.469], [9.206, 10.416, 23.245], [8.535, 1.841, 22.892], [5.281, 10.604, 19.48], [-1.088, 8.649, 21.148], [7.585, 4.617, 16.346], [8.302, 5.179, 22.759], [2.914, 1.874, 17.299], [0.21, 3.409, 19.443], [7.723, 8.993, 18.343], [5.337, 8.561, 17.243], [-1.006, 5.225, 21.13], [1.794, 7.045, 23.13], [6.723, 4.993, 21.575], [3.768, 1.603, 19.162], [-0.702, 3.504, 23.039], [7.168, 6.871, 23.22], [5.454, 10.449, 21.519], [3.008, 4.858, 17.239], [7.616, 1.49, 17.836], [4.183, 5.383, 21.095], [9.253, 5.626, 15.882], [4.263, 1.789, 21.283], [4.141, 8.659, 18.991], [2.938, 8.728, 22.64], [0.628, 3.5, 21.513], [6.797, 10.311, 17.05], [1.451, 8.754, 21.226], [0.339, 10.451, 21.596], [3.28, 6.933, 18.899], [2.99, 1.541, 22.893], [9.356, 1.879, 18.915], [0.156, 6.96, 19.494], [8.36, 8.52, 22.797], [-0.892, 6.931, 23.101], [4.123, 8.797, 21.023], [1.528, 5.293, 21.285], [-0.249, 10.489, 19.469], [4.516, 2.232, 23.901], [3.939, 5.035, 19.037], [9.246, 4.314, 14.402], [7.385, 3.451, 23.601], [5.664, 6.82, 21.702], [-0.862, 5.166, 19.07], [6.774, 1.361, 22.171], [2.673, 3.398, 19.37], [3.057, 5.428, 22.794], [6.64, 7.058, 17.852], [1.824, 3.374, 15.352], [2.81, 10.156, 18.702], [3.139, 7.824, 15.276], [2.214, 3.505, 22.963], [-0.1, 8.981, 17.128], [5.091, 10.872, 16.188], [8.577, 6.57, 18.137], [4.286, 7.257, 23.076], [1.468, 1.636, 21.371], [0.421, 6.955, 21.532], [6.591, 3.406, 17.576], [5.534, 3.086, 15.848], [4.746, 4.784, 23.581], [5.747, 5.272, 18.131], [4.227, 9.404, 15.039], [7.892, 10.093, 15.491], [9.594, 8.597, 18.865], [5.575, 3.298, 22.661], [1.952, 9.731, 9.146], [0.408, 3.244, 13.605], [5.724, 9.719, 11.158], [2.619, 10.595, 15.261], [9.381, 8.723, 15.489], [3.739, 2.02, 15.185], [7.784, 8.346, 12.029], [9.455, 6.9, 12.744], [6.774, 4.179, 14.349], [8.24, 3.688, 18.9], [5.974, 8.509, 14.197], [5.45, 6.08, 15.276], [4.683, 0.269, 13.423], [7.495, 9.732, 13.527], [0.449, 1.097, 13.394], [3.254, 5.744, 15.257], [1.436, 10.556, 17.045], [0.124, 1.836, 17.384], [5.143, 2.956, 18.875]]}, "run_times": ["melt and quench of 2 cells with the learned potential PET-MAD, 64 runs (163 atoms): 2,088 to 6,359 s each on 4 vCPUs (AMD EPYC, Intel Xeon).", "r²SCAN relaxation, 127 runs (163 atoms): 118 to 863 s each on 16 vCPUs (AMD EPYC, Intel Xeon).", "HSE06 single point, 4 runs (163 atoms): 732 to 803 s each on 16 vCPUs (AMD EPYC, Intel Xeon)."]}